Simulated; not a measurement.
{"formula": "PdGa2Br8", "space_group": "C2/m", "property": "orbital make-up of the electronic states", "method": {"name": "r²SCAN+rVV10, with Löwdin's projections of the states", "program": "our DFT code", "known_error": "In our tests on 61 crystals, our DFT code and VASP agreed within 0.05 eV on a centre and 1 point on a share nine times in ten, but another choice of orbitals often changes a share by 10 to 60% of itself, and typically moves a centre by 0.1 eV, or by 0.3 for an early metal's d and 0.7 for a metal's p."}, "notes": ["Our DFT code projects the states on free atoms' orbitals, made orthogonal by Löwdin's method, and our own script averages over energy, so counts and shares are approximate.", "A shell's centre is the mean energy of the middle 80% of its filled states, over all its element's atoms, and its marks are the means around their 10% and 90% points. Its count includes its share of the bonds, so a formally empty shell has one too.", "Energies are from the valence-band top, and states are counted down to −12 eV, or −17 for Ga 4s, Ga 4p and Br 4p. A shell may have gaps between its marks, so its centre is a mean and needn't be a level. Weight in a distant band can pull a mark far out, and the centre too.", "The shares of the highest filled and the lowest empty state are means over any states that are degenerate with them. Those within 0.3 eV can differ, since a flatter band nearby can outweigh that state.", "The rest of the states lies in shells that aren't named, such as most elements' outer s, or in no orbital, as between the atoms. Most metals' empty p shells aren't projected on, so their neighbours' counts and shares take in part of that weight.", "These states are calculated without spin–orbit coupling, which would split Br 4p."], "caution": "The crystal's structure or ground state is in some doubt; see the notes after the results.", "values": {"filled_shells": {"Pd 4d": {"electrons_per_atom": 8.9, "centre_eV": -1.58, "lower_mark_eV": -4.2, "upper_mark_eV": -0.1}, "Ga 4s": {"electrons_per_atom": 1.0, "centre_eV": -7.3, "lower_mark_eV": -14.9, "upper_mark_eV": -4.6}, "Ga 4p": {"electrons_per_atom": 1.6, "centre_eV": null, "lower_mark_eV": null, "upper_mark_eV": -1.7}, "Br 4p": {"electrons_per_atom": 5.3, "centre_eV": -1.94, "lower_mark_eV": -4.3, "upper_mark_eV": -0.4}}, "shares_within_0.3_eV_of_the_valence_band_top_percent": {"Br 4p": 54, "Pd 4d": 43, "the rest": 2}, "shares_within_0.3_eV_of_the_conduction_band_bottom_percent": {"Br 4p": 54, "Pd 4d": 41, "Ga 4p": 1, "the rest": 4}, "shares_of_the_highest_filled_state_percent": {"Pd 4d": 51, "Br 4p": 43, "Ga 4p": 1, "the rest": 5}, "shares_of_the_lowest_empty_state_percent": {"Br 4p": 53, "Pd 4d": 41, "Ga 4p": 1, "the rest": 4}}, "structure": {"cell": {"a": 12.584, "b": 7.721, "c": 7.033, "beta": 94.17}, "sites": [["Pd", "2a", 0, 0, 0], ["Ga", "4i", 0.2117, 0, 0.3354], ["Br", "4i", 0.1604, 0, 0.6419], ["Br", "4i", 0.3904, 0, 0.3084], ["Br", "8j", 0.1183, 0.2232, 0.1482]], "relaxed_in": "r²SCAN+rVV10", "starting_structure": "a measured one from the Crystallography Open Database"}, "ground_state": {"method": "r²SCAN+rVV10", "program": "our DFT code", "energy_above_hull_meV_per_atom": 1, "magnetic_order": "none"}, "notes_on_the_results": {"notes": ["Part of Ga 4p lies far down, among the s bands, which pull its lower mark down to −14.9 eV, and can pull its centre too, which comes out at −6.40 eV, so neither is given as a value.", "The remaining notes are on the crystal's structure and ground state.", "Its volume ends 7% smaller than in the measured structure from which it began. The calculation leaves out thermal and zero-point expansion.", "In our tests on crystals of molecules, so narrow a gap in r²SCAN+rVV10 was typically 25 to 40% narrower than HSE06's."]}, "run_times": {"this_property": ["Our DFT code, r²SCAN+rVV10 single point with density of states (11 atoms, 4×4×4 k-mesh, 648-point k-mesh for the density of states): 27 s on 16 vCPUs (AMD EPYC)."]}}